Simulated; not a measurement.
{"formula": "Sm3FeAlS7", "space_group": "P6_3", "property": "magnetic ground state among collinear orders", "method": {"name": "r²SCAN", "program": "our DFT code", "known_error": "On insulators without a U in our tests, it told rightly whether a magnet has a net moment or is an antiferromagnet in 124 of 135, missed measured ordered moments by 0.4 μB on average, and gave an order to 9 of 22 that really have none. Its competing phases and elements may have used one too. Put on one zero, their energies agreed within 0.13 meV per atom in nine of ten, but about one magnetic run in fifty ended in another state."}, "notes": ["The moments are spins alone, and a site's is that within a sphere whose radius is about 0.4 of its atom's shortest bond.", "Sm is calculated as trivalent, with its 4f electrons held in the core, so their moment and levels are left out. Its PAW file is pslibrary's, regenerated with an added f projector that was set by agreement with VASP.", "Sm's empty 4f level may really lie below the conduction band, and narrow the gap."], "caution": "Some of these results are doubtful; see the notes after them.", "values": {"magnetic_order_without_4f_moments": "antiferromagnetic", "kind_of_order_is_decided_in_this_method": true, "net_moment_without_4f_moments_μB_per_formula_unit": 0.0, "site_moments_without_4f_moments_μB": {"Fe": [3.34, -3.34]}, "list_of_orders_from_another_structure_or_filling": [{"order": "the ground state's order (spins opposed in all of the Fe–Fe pairs at 3.09 Å, none at 9.74 Å and none at 9.80 Å)", "energy_meV_per_magnetic_atom": -64}, {"order": "spins opposed in all of the Fe–Fe pairs at 3.09 Å, none at 9.74 Å and all at 9.80 Å", "energy_meV_per_magnetic_atom": -64}, {"order": "spins opposed in half of the Fe–Fe pairs at 3.09 Å, all at 9.74 Å and all at 9.80 Å", "energy_meV_per_magnetic_atom": -28}, {"order": "spins opposed in none of the Fe–Fe pairs at 3.09 Å, all at 9.74 Å and none at 9.80 Å", "energy_meV_per_magnetic_atom": -1.1}, {"order": "parallel spins", "energy_meV_per_magnetic_atom": 0}]}, "structure": {"cell": {"a": 9.79, "c": 6.169}, "sites": [["Sm", "6c", 0.1528, 0.377, 0], ["Fe", "2a", 0, 0, 0.3202], ["Al", "2b", "1/3", "2/3", 0.4231], ["S", "2b", "1/3", "2/3", 0.784], ["S", "6c", 0.0935, 0.5714, 0.2738], ["S", "6c", 0.0985, 0.2347, 0.5797]], "relaxed_in": "r²SCAN", "starting_structure": "a calculated one from the Materials Project"}, "ground_state": {"method": "r²SCAN", "program": "our DFT code", "energy_above_hull_meV_per_atom": 3}, "notes_on_the_results": {"notes": ["By their coarse meshes of k-points, the list's energies can be several meV off.", "The runs in the list of orders had another structure, spin state or filling of the orbitals than the ground state, so their energies don't measure the coupling of its spins.", "Spins are opposed in all of the Fe–Fe pairs at 3.08 Å. The spins form alternating (001) layers, 3.1 Å apart.", "This is the lowest state found from 16 collinear starts. The list's distances and energies, per Fe, are from rougher runs with fewer k-points, on one structure close to the final one. With the two compared states relaxed and with the full k-points, this state lies 56 meV per Fe below parallel spins.", "Parallel spins gain 163 meV per Fe on leaving the crystal's symmetry, under which the electrons share a degenerate level's orbitals equally. That comes from filling some of those orbitals rather than others, together with the distortion, and mostly from the filling if the atoms hardly move. The comparison of the orders allows for it.", "A distortion to a lower symmetry strains the crystal by up to 0.5% and shifts atoms by up to 0.04 Å, which is averaged out in the structure that is given. Before that averaging, Fe has 6 S at 2.47 to 2.57 Å.", "Without a U, the gap in r²SCAN of a compound with moments on an open d shell can be several times too narrow."]}}